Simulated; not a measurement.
{"formula": "Cr(BF4)Cl", "space_group": "C2/m", "property": "Bader charges", "method": {"name": "r²SCAN+U+rVV10 (U = 1 eV on Cr), with Bader's analysis of the density", "program": "our DFT code", "known_error": "In our tests on over 100 crystals, our DFT code's and VASP's mean charges of an element differed by 0.01 e in the median, and by about 0.3 e at most, in perchlorates, where our DFT code's match a calculation with all the electrons."}, "notes": ["A Bader charge is not an oxidation state: in a salt it's usually smaller, and in an alloy it also counts how the atoms share the space.", "Our own script averages the atoms' charges, and gives any maximum of the density on a bond between two like atoms of a non-metal or metalloid to those atoms.", "The remaining notes are on the crystal's structure and ground state.", "In our tests on five chlorides and bromides, the gap in r²SCAN with a U was up to 1.5 eV too narrow. We have tested no fluoride, whose gap may be several eV too narrow.", "r²SCAN+U+rVV10 can choose the wrong magnetic order, or give one to a crystal that really has none."], "caution": "The crystal's structure or ground state is in some doubt; see the notes after the results.", "values": {"mean_charges_e": {"Cr": 1.53, "B": 2.53, "Cl": -0.63, "F": -0.85}, "mean_basin_volumes_Å3": {"Cr": 12.3, "B": 1.0, "Cl": 29.8, "F": 14.6}}, "structure": {"cell": {"a": 9.12, "b": 7.062, "c": 7.453, "beta": 120.41}, "sites": [["Cr", "4i", 0.2048, 0, 0.1784], ["B", "4i", 0.3883, 0, 0.7027], ["Cl", "4i", 0.0512, 0, 0.8156], ["F", "4i", 0.3521, 0, 0.492], ["F", "4i", 0.4288, 0, 0.1721], ["F", "8j", 0.1755, 0.3388, 0.26]], "relaxed_in": "r²SCAN+U+rVV10 (U = 1 eV on Cr)", "starting_structure": "a calculated one from the Alexandria database"}, "ground_state": {"method": "r²SCAN+U+rVV10", "program": "our DFT code", "energy_above_hull_meV_per_atom": 29, "magnetic_order": "antiferromagnetic"}, "notes_on_the_results": {"notes": ["The basins leave out 2% of the cell, where the density is under 0.001 electrons per bohr³.", "The remaining notes are on the crystal's structure and ground state.", "Started from a learned potential's guess instead, DFT relaxes the crystal into another form, with space group C2/m and 14.23 Å³ per atom, which is 18 meV per atom lower, and which the energy above the hull doesn't count."]}, "run_times": {"this_property": ["Our DFT code, r²SCAN+U+rVV10 single point with Bader charges (14 atoms, 192 k-points, spin-polarised): 29 s on 16 vCPUs (Intel Xeon)."]}}